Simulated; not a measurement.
{"formula": "RbFeF4", "space_group": "Pmmn", "property": "relaxed structure and formation energy", "method": {"name": "r²SCAN+U (U = 2.5 eV on Fe)", "program": "dft", "known_error": "On oxides and halides with a U in our tests, it missed measured formation enthalpies by 0.03 eV per atom and volumes by 1% on average. Its competing phases and elements may have used any of our builds. Put on one zero, their energies agreed within 0.13 meV per atom in nine of ten, but about one magnetic run in fifty ended in another state."}, "notes": ["The hull is built from a list of measured and predicted phases of these elements, in the same method. Most of those were relaxed by a learned potential and then loosely by DFT, which in a few left the potential's cell as it was.", "The energies of the metals with a U, and of O₂, F₂ and Cl₂, each have a shift that is fitted to measured formation enthalpies.", "In our tests on fluorides of Cr and Co, the method favoured the metal's higher valence by about 0.2 eV per metal atom, which bears on the energy above the hull.", "A label such as Rb1 counts that element's sites, in the structure's order.", "The formation energy is relative to bcc Rb, Fe's fitted energy and F₂'s fitted energy.", "Its gap is called direct or indirect in the zone of the magnetic cell, which is twice as large as the crystal's primitive cell and folds its bands.", "In our tests on five chlorides and bromides, the gap in r²SCAN with a U was up to 1.5 eV too narrow. We have tested no fluoride, whose gap may be several eV too narrow.", "r²SCAN+U can choose the wrong magnetic order, or give one to a crystal that really has none."], "structure": {"origin_choice": 2, "cell": {"a": 7.593, "b": 7.616, "c": 6.34}, "sites": [["Rb", "2a", 0.25, 0.25, 0.4564], ["Rb", "2b", 0.25, 0.75, 0.4861], ["Fe", "4c", 0, 0, 0], ["F", "4e", 0.25, 0.5524, 0.0549], ["F", "4f", 0.0475, 0.25, 0.0506], ["F", "8g", 0.0395, 0.0252, 0.7087]], "relaxed_in": "r²SCAN+U (U = 2.5 eV on Fe)", "before_relaxation": {"source": "a calculated one from the Materials Project", "space_group": "P2_12_12", "cell": {"a": 7.82, "b": 7.839, "c": 6.332}, "sites": [["Rb", "2a", 0, 0, 0.0067], ["Rb", "2b", 0, 0.5, 0.0494], ["Fe", "4c", 0.2394, 0.755, 0.4973], ["F", "4c", 0.0124, 0.239, 0.4215], ["F", "4c", 0.1822, 0.717, 0.7828], ["F", "4c", 0.2224, 0.298, 0.7931], ["F", "4c", 0.2499, 0.0048, 0.5697]]}}, "values": {"formation_energy_eV_per_atom": -2.834, "energy_above_hull_meV_per_atom": 0, "band_gap_eV": 3.56, "gap_is_direct": true, "least_direct_gap_eV": 3.56, "density_g_per_cm3": 3.94, "volume_Å3_per_atom": 15.28, "magnetic_order": "antiferromagnetic", "kind_of_order_is_decided_in_this_method": true, "net_moment_μB_per_formula_unit": 0.0, "dimensions_of_bonding": 3, "is_polar": false, "nearest_neighbours_Å": {"Fe–F": 1.88, "Rb–F": 2.84}, "neighbours": {"Rb1": "12 F at 2.84 to 3.43 Å [2 more F at 4.07 Å]", "Rb2": "10 F (4 at 2.99, 4 at 3.05 and 2 at 3.12 Å) [2 more F at 3.71 Å]", "Fe": "6 F (2 at 1.88, 2 at 1.96 and 2 at 1.97 Å) [FeF₆ octahedron]", "F1": "2 Fe at 1.97 Å (149° apart) and 2 Rb at 3.12 and 3.43 Å", "F2": "2 Fe at 1.96 Å (152° apart) and 1 Rb at 3.00 Å", "F3": "1 Fe at 1.88 Å and 4 Rb at 2.84 to 3.21 Å"}, "shortest_distances_of_other_pairs_Å": {"Fe–Fe": 3.8, "Rb–Rb": 3.81, "Rb–Fe": 3.95}, "lowest_mixture_of_other_formulas": [{"formula": "Rb2FeF5", "space_group": "Pnma", "share_of_atoms": 0.667, "formation_energy_eV_per_atom": -2.917, "structure_is_from": "the Materials Project"}, {"formula": "FeF3", "space_group": "R-3c", "share_of_atoms": 0.333, "formation_energy_eV_per_atom": -2.638, "structure_is_from": "the Materials Project"}], "energy_above_that_mixture_meV_per_atom": -10}, "measured": ["Measured on RbFeF4 (Pbcm): volume 15.10 Å³/atom (diffraction).", "Measured on RbFeF4 (Pbcm): volume 15.30 Å³/atom (diffraction)."], "notes_on_the_results": {"notes": ["DFT reaches this structure both by itself and after a learned potential has taken the relaxation's first steps. No distortion of lower symmetry was looked for, except any that an order of spins or orbitals brings, so the crystal may be unstable against one.", "The crystal's relaxation began in space group P2_12_12 with 24 atoms in the primitive cell, and ended within 0.03 Å of the higher symmetry of space group Pmmn.", "Through its 6 F, Fe shares corners with 4 Fe (Fe–F–Fe 149 to 152°). That count leaves out Rb.", "Another structure of this formula, a measured one (COD 1000439) in space group Pbcm, lies 2 meV per atom below the crystal, which counts as a tie, and has nearly the same volume.", "Occupations of the d shells' natural orbitals, out of 1 for each spin, with U = 2.5 eV on Fe: Fe, majority 0.99 × 5 and minority 0.23, 0.18, 0.09 × 2, 0.06."]}, "run_times": {"relaxation_and_ground_state": ["The learned potential PET-OMat, first guess at the structure, which DFT may not use (24 atoms): 8 s on 4 vCPUs (AMD EPYC).", "r²SCAN+U single point, 2 runs (24 atoms, 36 k-points, spin-polarised): 3 s each on one H100 GPU.", "r²SCAN+U single point, 21 runs (spin-polarised): from 7 s (24 atoms, 36 k-points, light settings) to 20 s (48 atoms, 18 k-points, light settings) on 16 vCPUs, summing to 5.1 min.", "r²SCAN+U single point, 7 runs: from 13 s (24 atoms, 36 k-points, spin-polarised, light settings) to 67 s (48 atoms, 75 k-points, spin-polarised) on 4 vCPUs (AMD EPYC), summing to 3.7 min.", "r²SCAN+U relaxation (24 atoms, 36 k-points, spin-polarised, 11 steps): 8 s on one H100 GPU.", "r²SCAN+U relaxation, 3 runs (spin-polarised): from 24 s (24 atoms, 16 k-points, 5 steps) to 7.5 min (24 atoms, 36 k-points, 9 steps) on 4 vCPUs, summing to 10 min.", "r²SCAN+U relaxation (48 atoms, 18 k-points, spin-polarised, 5 steps): 36 s on 16 vCPUs (AMD EPYC).", "r²SCAN+U single point with band energies (48 atoms, 75 k-points, bands at 38 k-points, spin-polarised): 71 s on 16 vCPUs (Intel Xeon 6975P-C).", "r²SCAN+U single point with band energies (48 atoms, 75 k-points, bands at 4 k-points, spin-polarised): 58 s on 4 vCPUs (Intel Xeon 6975P-C).", "Together these used 2.8 vCPU-hours and 14 s of an H100."]}}